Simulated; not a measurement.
{"formula": "CoNi4Pd3", "space_group": "I4/mmm", "property": "magnetic ground state among collinear orders", "method": {"name": "r²SCAN", "program": "dft", "known_error": "On metals of V to Ni other than oxides and halides in our tests, it told rightly whether a magnet has a net moment or is an antiferromagnet in 82 of 96, made strong magnets' net moments 14% too large on average, and gave moments to 13 of 22 that have no magnetic order. Its competing phases and elements may have used any of our builds. Put on one zero, their energies agreed within 0.13 meV per atom in nine of ten, but about one magnetic run in fifty ended in another state."}, "notes": ["The moments are spins alone, and a site's is that within a sphere whose radius is about 0.4 of its atom's shortest bond.", "A label such as Pd1 counts that element's sites, in the structure's order.", "Moments that are too large can reverse the polarisation's sign, as they do in iron.", "r²SCAN puts the magnetic metals Cr, Fe and Co too low in energy beside many of their compounds, so one that has been made can seem unstable, most of all where that element is among its competing phases.", "In our tests r²SCAN made most magnetic metals' net moments too large, a few by over half. A weak moment can be several times too large, and even a large one may not be real."], "caution": "Some of these results are doubtful; see the notes after them.", "structure": {"cell": {"a": 3.745, "c": 14.138}, "sites": [["Co", "2a", 0, 0, 0], ["Ni", "8g", 0, 0.5, 0.1202], ["Pd", "2b", 0, 0, 0.5], ["Pd", "4e", 0, 0, 0.2508]], "relaxed_in": "r²SCAN", "starting_structure": "a calculated one from the Alexandria database"}, "values": {"magnetic_order": "ferromagnetic", "kind_of_order_is_decided_in_this_method": true, "net_moment_μB_per_formula_unit": 6.26, "magnetisation_T": 0.74, "site_moments_μB": {"Co": 2.2, "Ni": 0.92, "Pd1": 0.29, "Pd2": 0.29}, "spin_polarisation_at_fermi_level_percent": -76, "list_of_orders": [{"order": "parallel spins", "energy_meV_per_magnetic_atom": 0}, {"order": "spins opposed in none of the Co–Ni pairs at 2.53 Å and all of the Ni–Ni pairs at 3.68 Å", "energy_meV_per_magnetic_atom": 18.0}, {"order": "spins opposed in 1/4 of the Co–Ni pairs at 2.53 Å and half of the Ni–Ni pairs at 3.68 Å", "energy_meV_per_magnetic_atom": 78}, {"order": "Co opposed to Ni (spins opposed in all of the Co–Ni pairs at 2.53 Å and none of the Ni–Ni pairs at 3.68 Å)", "energy_meV_per_magnetic_atom": 142}]}, "ground_state": {"method": "r²SCAN", "program": "dft", "energy_above_hull_meV_per_atom": 52}, "notes_on_the_results": {"notes": ["By their coarse meshes of k-points, the list's energies can be several meV off.", "The polarisation is averaged over about 0.1 eV, and is negative since it favours the minority spin.", "This is the lowest state found from 13 collinear starts. The list's distances and energies, per Co or Ni atom, are from rougher runs with fewer k-points, on the structure relaxed from parallel spins. With the two compared states relaxed and with the full k-points, the best other state lies 17.6 meV per Co or Ni atom higher. The list leaves out further states, from +96 up."]}}